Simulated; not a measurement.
{"formula": "NbWFe4", "space_group": "F-43m", "property": "magnetocrystalline anisotropy and orbital moments", "method": {"name": "r²SCAN with spin–orbit coupling, by second variation with a local stand-in for r²SCAN's exchange–correlation kernel in the spins' response", "program": "dft", "known_error": "We haven't tested its orbital moments against measurements."}, "notes": ["Orbital moments are means over a site's atoms, within atomic spheres, in second variation, and positive where parallel to the atom's spin.", "The finest k-mesh has 512 points, with 56 empty bands and a smearing of 0.1 eV.", "The remaining notes are on the crystal's structure and ground state.", "r²SCAN puts the magnetic metals Cr, Fe and Co too low in energy beside many of their compounds, so one that has been made can seem unstable, most of all where that element is among its competing phases.", "r²SCAN can give a metal moments that are too large, or that the real one lacks, and can choose the wrong order."], "structure": {"cell": {"a": 6.824}, "sites": [["Nb", "4a", 0, 0, 0], ["W", "4c", 0.25, 0.25, 0.25], ["Fe", "16e", 0.6247, 0.6247, 0.6247]], "relaxed_in": "r²SCAN", "starting_structure": "a calculated one from the Alexandria database"}, "values": {"anisotropy_constant_MJ_per_m3": null, "spin_magnetisation_T": 1.42, "orbital_moments_μB": {"spins along a": {"W": -0.071, "Fe": 0.052}}}, "ground_state": {"method": "r²SCAN", "program": "dft", "energy_above_hull_meV_per_atom": 81, "magnetic_order": "ferromagnetic"}, "notes_on_the_results": {"notes": ["Spin–orbit coupling is added to the collinear state by second variation. In r²SCAN the spin moments within atomic spheres are Nb −0.09, W 0.19, Fe 2.52 μB.", "The crystal and its order are cubic, so to second order in the coupling no direction is favoured. The fourth-order constant that is left isn't calculated. In a metal it is usually some hundredths of a MJ/m³, but can be much more where an atom has a large orbital moment."]}, "run_times": {"this_property": ["r²SCAN single point with force-theorem magnetic anisotropy (6 atoms, 8×8×8 k-mesh, spin-polarised): 95 s on 4 vCPUs (Intel Xeon)."]}}